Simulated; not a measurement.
{"material": "amorphous Al₃O₃N", "defect": "interstitial F", "method": "These results are calculated by density functional theory, in the hybrid HSE06 unless a key names another functional. The film is modelled by 6 periodic cells, with no surface, which were chosen from 12 for a low energy and a wide gap. First the learned potential PET-MAD-S 1.6 quenched them from the melt at about 60 K/ps, with springs to keep hot anions from pairing. r²SCAN then aged each by keeping whichever of over 100 local disturbances lowered it, and r²SCAN+rVV10 relaxed it to zero stress. Plain r²SCAN then relaxed its atoms once more. Each site is a random hollow of a cell. The film only relaxes about the defect, and isn't melted or annealed with it, so an impurity that was there during growth may be bonded otherwise. The search can move the defect by a bond or more, and to another place at each charge. Our plane-wave PAW DFT code relaxed each charge at fixed volume and spin, first in r²SCAN (500 eV) from distorted starts and from the neighbouring charges' structures, and then in HSE06 (450 eV) from the best of those, at the k-point (¼, ¼, ¼), with Γ too for the band edges. Spin–orbit coupling and zero-point motion are left out. Charged cells have Kumagai and Oba's correction, and vertical levels that of Gake et al., both in our own code, with the film's dielectric constants from perturbation theory in r²SCAN, at Γ in one to three of its cells.", "known_error": "In our tests, mostly on vacancies, H and main-group guests in oxides and nitrides, a site's thermodynamic level in HSE06 moved by 0.05 eV in VASP at the same structures (root mean square), by 0.2 in a cell four times as large, and by 0.2 with 60% more starts, which moved a mean of six sites by 0.1. Most hardly moved, and a few by 1 eV or more. Those starts moved HSE06's vertical levels by 0.4 eV, and formation energies in both HSE06 and r²SCAN by 0.2, apart from two sites in Si₃N₄. Where we compared them, HSE06's gaps of such cells lay from about 1.5 eV under measured ones (SiO₂ and AlN) to about 1 over (Nb₂O₅), so whether a level near an edge is in a real film's gap isn't settled.", "check_against_measurements": "We found no measured level of an identified defect in an amorphous nitride. In HSE06, eleven vertical levels in amorphous oxides were 0.9 eV from measured absorption, photoemission and detrapping energies (root mean square), which misses our bar of 0.6, though an absorption also has the attraction that these leave out. The error in a change was 1.2 eV, against 2.1 for predicting none. HSE06's thermodynamic levels in two silicate glasses failed against redox potentials in melts: under 80% of pairs were in order, and changes were worse than predicting none. A melt compensates each charge and these cells don't, and the errors follow the defect's charge, by about 1 eV for each unit.", "definitions": "A level is the Fermi level at which two relaxed charges are equal in energy, whatever barrier lies between them. A vertical level keeps the atoms of its first charge, and has no attraction between electron and hole. Each method's edges are its own highest filled and lowest empty levels of the same cell with nothing added. They can be tail states, and they and the film's own traps can lie on the miscoordinated atoms that a fast quench leaves. U is the level at which a charge gains an electron less that at which it loses one. It is given only at sites where every carrier is on or beside the defect, so its mean needn't be the difference of the mean levels. A carrier counts as spread if under about half of it lies in a sphere of 15 atoms' volume. So small a cell can't hold a shallow, hydrogen-like state. A state with no unpaired electron is spin-restricted. Each method has its own state of each charge, which is the lowest that it found, except that one with a spread carrier has to be 0.7 eV lower to count, and one with a carrier trapped elsewhere 0.5 eV. Charges that weren't tried can be lower, as the film itself can trap further carriers. A bond is any contact within 0.45 Å of the covalent radii's sum that no third atom bridges at over 80°. Formation energies have the Fermi level at the method's own valence edge, and exchange atoms with F₂ molecules. They leave out what the glass itself gained, where undoing the defect shows a gain. An atom's spin or share is that in its Voronoi cell.", "charges_tried": ["0", "−1"], "site": "4 of 6", "place_angstrom": [6.8, 5.69, 4.25], "the_host_cells_atoms_by_number_of_bonds_in_r2scan": {"Al": {"4": 29, "5": 16, "6": 3}, "N": {"4": 16}, "O": {"2": 1, "3": 42, "4": 5}}, "structure_before_relaxing_made_from_the_r2scan_host": {"lattice_angstrom": [[10.867, 0.032, 0.323], [0.03, 10.801, -0.168], [0.323, -0.176, 10.201]], "positions_angstrom": {"Al1": [8.42, 8.91, 3.01], "Al2": [0.63, 2.0, 0.18], "Al3": [10.52, 3.15, 3.04], "Al4": [3.74, 2.81, 6.39], "Al5": [0.48, 2.15, 5.44], "Al6": [8.41, 2.18, 0.56], "Al7": [3.02, 9.29, 7.43], "Al8": [0.79, 8.42, 1.9], "Al9": [9.64, 0.37, 3.91], "Al10": [4.62, 0.62, 4.37], "Al11": [5.89, 6.24, 8.7], "Al12": [7.12, 0.66, 9.19], "Al13": [9.98, 8.2, 4.77], "Al14": [3.56, 6.54, 3.0], "Al15": [8.2, 8.59, 8.22], "Al16": [5.69, 3.24, 8.76], "Al17": [5.46, 9.63, 2.67], "Al18": [10.38, 7.27, 10.14], "Al19": [1.35, 10.23, -0.14], "Al20": [2.68, 3.59, 2.05], "Al21": [4.5, 5.79, 6.05], "Al22": [10.77, 0.24, 8.13], "Al23": [1.92, 7.55, 5.52], "Al24": [1.2, 6.35, 7.61], "Al25": [5.73, 9.75, 7.4], "Al26": [9.29, 10.25, 0.43], "Al27": [5.04, 4.09, 3.75], "Al28": [6.62, 2.37, 5.86], "Al29": [2.7, 4.02, 9.02], "Al30": [7.94, 3.29, 3.18], "Al31": [1.66, 10.26, 5.07], "Al32": [8.18, 10.51, 6.19], "Al33": [10.55, 4.17, 10.3], "Al34": [7.48, 7.21, 5.86], "Al35": [1.64, 0.78, 2.92], "Al36": [6.42, 7.04, 2.78], "Al37": [2.02, 4.36, 4.89], "Al38": [6.06, 8.9, 0.35], "Al39": [4.64, 8.32, 5.11], "Al40": [8.88, 5.59, 8.17], "Al41": [1.63, 6.01, 0.58], "Al42": [3.98, 1.18, 9.07], "Al43": [7.18, 4.75, 0.64], "Al44": [5.55, 2.03, 1.54], "Al45": [8.78, 2.62, 7.37], "Al46": [3.51, 8.38, 0.39], "Al47": [9.34, 6.14, 2.41], "Al48": [10.34, 5.14, 5.7], "N49": [0.23, 3.69, 4.44], "N50": [5.63, 1.62, 9.89], "N51": [10.05, 7.76, 2.96], "N52": [3.91, 2.9, 8.22], "N53": [7.1, 3.12, 1.54], "N54": [10.97, 0.22, 9.98], "N55": [10.61, 5.93, 0.98], "N56": [6.92, 8.76, 1.93], "N57": [2.43, 7.35, 1.59], "N58": [1.17, 5.76, 5.88], "N59": [7.54, 6.77, 7.94], "N60": [4.01, 4.24, 5.27], "N61": [8.91, 9.77, 4.66], "N62": [9.94, 2.92, 1.15], "N63": [0.44, 0.64, 4.34], "N64": [1.34, 2.36, 2.03], "O65": [7.81, 0.49, 0.48], "O66": [2.09, 2.67, 5.9], "O67": [2.11, 5.72, 8.95], "O68": [8.9, 4.61, 9.66], "O69": [4.2, 10.71, 7.72], "O70": [7.63, 6.11, 1.67], "O71": [6.78, 3.27, 7.34], "O72": [4.57, 9.62, 1.08], "O73": [3.02, 9.17, 5.45], "O74": [9.3, 10.03, 7.61], "O75": [10.4, 6.51, 8.54], "O76": [9.11, 2.01, 3.49], "O77": [2.49, 4.97, 3.18], "O78": [5.52, 0.72, 2.81], "O79": [7.65, 7.43, 4.01], "O80": [5.82, 6.76, 5.47], "O81": [5.45, 9.88, 4.54], "O82": [2.95, 9.04, 9.32], "O83": [6.18, 4.7, 9.68], "O84": [9.08, 8.48, 9.84], "O85": [1.08, 3.29, 9.18], "O86": [6.74, 9.51, 9.01], "O87": [9.31, 4.34, 6.97], "O88": [0.32, 8.61, 0.16], "O89": [7.3, 8.9, 6.58], "O90": [1.45, 10.5, 6.86], "O91": [1.86, 7.89, 7.26], "O92": [5.19, 5.62, 2.85], "O93": [9.16, 4.6, 3.26], "O94": [9.42, 10.27, 2.18], "O95": [5.35, 7.35, 9.99], "O96": [3.42, 6.83, 4.88], "O97": [2.98, 11.21, 3.88], "O98": [8.21, 1.59, 5.94], "O99": [1.47, 10.12, 1.73], "O100": [6.74, 0.4, 7.42], "O101": [2.67, 4.52, 0.56], "O102": [4.75, 7.98, 3.2], "O103": [4.67, 8.42, 7.0], "O104": [4.6, 5.6, 7.75], "O105": [4.98, 1.72, 5.66], "O106": [6.62, 3.4, 4.35], "O107": [4.33, 3.03, 2.46], "O108": [2.53, 0.9, 10.01], "O109": [0.8, 8.6, 4.63], "O110": [8.37, 2.02, 8.99], "O111": [9.38, 6.77, 5.74], "O112": [10.42, 1.8, 7.26], "F113": [6.8, 5.69, 4.25]}}, "gap_in_hse06_ev": 4.61, "gap_in_r2scan_ev": 3.72, "levels": [{"charges": "0/−1", "above_valence_edge_in_hse06_ev": 1.38, "below_conduction_edge_in_hse06_ev": 3.23, "above_valence_edge_in_r2scan_ev": 0.73, "notes_on_hse06": ["Here the spin changes on the atoms beside the F, and hardly on the F itself."]}], "vertical_levels": [{"from_charge": "0", "to_charge": "−1", "above_valence_edge_in_hse06_ev": 3.13, "below_conduction_edge_in_hse06_ev": 1.48}], "states_in_hse06": [{"charge": "0", "unpaired_electrons": 1, "carriers": "on or beside the defect", "lowest_of_the_charges_tried_at_fermi_levels": "below 1.38 eV", "formation_energy_in_hse06_ev": -1.91, "formation_energy_in_r2scan_ev": -2.18, "bonds_of_the_added_F": "Al at 1.78, Al at 1.96 Å", "atoms_with_most_spin": [{"atom": "N59", "spin": 0.85, "from_the_added_atom_angstrom": 2.3, "bonds": "Al at 1.89, Al at 1.91, Al at 1.93 Å"}], "unpaired_electrons_tried_in_either_method": [1], "starts": {"HSE06": 1, "r²SCAN": 25}, "largest_force_ev_per_angstrom": 0.033, "relaxed_positions_of_atoms_that_moved_over_0.15_angstrom": {"Al11": [5.79, 6.19, 8.91], "Al34": [7.54, 7.12, 5.61], "N59": [7.57, 6.87, 8.68], "O79": [7.74, 7.26, 3.84], "O80": [5.8, 6.92, 5.32], "O87": [9.46, 4.28, 7.04], "O89": [7.44, 8.63, 6.69], "O95": [5.24, 7.33, 10.13], "O100": [6.77, 0.25, 7.4], "F113": [7.5, 5.69, 6.67]}}, {"charge": "−1", "unpaired_electrons": 0, "lowest_of_the_charges_tried_at_fermi_levels": "above 1.38 eV", "formation_energy_in_hse06_ev": -0.53, "formation_energy_in_r2scan_ev": -1.45, "correction_included_in_hse06_ev": 0.14, "bonds_of_the_added_F": "Al at 1.75 Å", "other_minima": [{"uncorrected_energy_over_this_in_hse06_ev": 0.31, "unpaired_electrons": 0}], "unpaired_electrons_tried_in_either_method": [0], "starts": {"HSE06": 2, "r²SCAN": 18}, "largest_force_ev_per_angstrom": 0.01, "relaxed_positions_of_atoms_that_moved_over_0.15_angstrom": {"Al34": [7.51, 6.97, 5.8], "O80": [5.76, 6.93, 5.39], "O87": [9.45, 4.3, 7.11], "O106": [6.55, 3.24, 4.26], "F113": [7.58, 5.23, 5.59]}}]}